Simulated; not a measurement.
{"formula": "LiInSe2", "space_group": "Pna2_1", "property": "point defect", "of": {"defect": "Sn on In's site"}, "method": {"name": "r²SCAN+rVV10 supercell at one k-point, searched from several starting structures in PBEsol, corrected for its size, and set against HSE06's band edges", "program": "VASP 6.6.1, with our DFT code for the band edges and the permittivity, and pydefect 0.10.1 for the correction"}, "notes": ["Charges from +1 to −1 were calculated, in a supercell of 48 atoms whose images lie 9.9 Å apart. There, at one mean-value k-point, away from Γ, VASP relaxed twelve defect structures with PBEsol, and then, with r²SCAN+rVV10, the best at each charge that the defect held. A relaxation stops, often at its first step in the second functional, once it is predicted to gain under 4 meV more in the first or 8 meV in the second, and that gain is counted. One that runs out of steps may have up to 50 meV left. The size correction (after Kumagai and Oba) uses a static permittivity of 7.5 to 8.4 by axis.", "The remaining notes are on the crystal's structure and ground state.", "The gap in r²SCAN+rVV10 is typically 20 to 30% too narrow, by our tests."], "caution": "Some of these results are doubtful; see the notes after them.", "values": {"host_band_gap_eV": 2.66, "stable_charges": null, "transition_levels": [{"charges": "+1/0", "above_valence_band_eV": null, "below_conduction_band_eV": null}, {"charges": "0/-1", "above_valence_band_eV": null, "below_conduction_band_eV": null}], "formation_energy_with_fermi_level_at_valence_band_top_eV": {"+1": -1.2, "0": null, "-1": 2.77}, "formation_energy_with_fermi_level_in_mid_gap_eV": null, "growth_for_these_energies": {"favours_the_defect": "most", "chemical_potentials_from_elements_at_0_K_eV": {"Sn": -0.58, "In": -1.36}, "in_equilibrium_with": ["solid SnSe from the Materials Project", "solid Li₂SnSe₃ from the Materials Project"]}, "unpaired_electrons": {"+1": 0, "0": 1, "-1": 0}}, "structure": {"cell": {"a": 7.22, "b": 8.419, "c": 6.824}, "sites": [["Li", "4a", 0.0872, 0.1233, 0], ["In", "4a", 0.0802, 0.6257, 0.0019], ["Se", "4a", 0.0811, 0.6307, 0.3823], ["Se", "4a", 0.0824, 0.121, 0.3722]], "relaxed_in": "r²SCAN+rVV10", "starting_structure": "a calculated one from the Materials Project"}, "ground_state": {"method": "r²SCAN+rVV10", "program": "our DFT code", "energy_above_hull_meV_per_atom": 0, "magnetic_order": "none"}, "notes_on_the_results": {"notes": ["Aligned by the mean electrostatic potential, HSE06's valence-band top lies 0.29 eV below r²SCAN+rVV10's, and its conduction-band bottom 0.19 eV above r²SCAN+rVV10's, whose gap is 2.17 eV with the supercell's settings. Unless it is said below, a deep level stays put while those edges move, so its depth changes by that edge's shift.", "The charges' crossing (+1/−1) lies 1.98 eV above the valence-band top.", "At a charge of +1, it has 4 Se at 2.55 Å, where In had 4 Se at 2.59 Å. At a charge of −1, it has 4 Se at 2.73 to 3.24 Å, where In had 4 Se at 2.59 Å, and lies 0.3 Å off the site, and one Se atom has moved 1.0 Å away from the defect's site. At a charge of 0 the defect has the localised electron. 28% of its orbital is on one Sn, with 59% in all on four Se nearby. The Sn's 4 bonds to Se, of 2.55 Å, lengthen by between 0.14 and 0.17 Å.", "The following capture's numbers are only for information, and aren't settled, since the energy of one of its two charges isn't. At a charge of 0 the defect can capture a hole from the valence-band top, which frees 1.66 eV. The atoms then move, by 4.2 amu^½ Å in mass-weighted distance, and give 0.60 eV to phonons, so the emission peaks at 1.06 eV. Of that relaxation, 0.10 eV is the correction for the cell's size, mostly for the ions' polarisation beyond it. The motion and its forces are only those within the cell. By the forces that set off that motion, the phonons' mean energy is 22 meV, and so the Huang–Rhys factor is 27. That makes the band 0.27 eV wide at half its height in the cold, and 0.43 eV at 300 K. The two states' parabolas cross 0.47 eV up, which is the classical barrier to capture without light. Any error in HSE06's gap passes into these energies.", "At a charge of 0 the electron is loosely trapped. In our tests such ones came out up to 1.1 eV deeper than in HSE06, so that charge's energy and levels aren't settled. That charge may be the lowest in mid-gap, so the energy there isn't settled.", "These numbers aren't settled, and are only for information. The charges that came out stable are +1, 0 and −1. With the Fermi level at the valence-band top, the formation energy came out at 0.47 eV at a charge of 0. A localised carrier's energy is from an orbital of the distorted cell without it, and moves with its band edge from r²SCAN to HSE06. Counted from the valence-band top, the runs put the level (+1/0) at 1.66 eV and the level (0/−1) at 2.30 eV. In mid-gap the formation energy came out at 0.13 eV.", "With the Fermi level less than 1.20 eV above the valence-band top its energy is below zero, so it would form until it had pushed the Fermi level back.", "Only the nearest neighbours are listed, so longer bonds may be left out. HSE06 often makes so wide a gap too narrow, by a few tenths of an eV or, in the widest, by over 2 eV, so levels may lie further from one edge or both than is given, and one just inside the true gap may be missed. The edges' error also passes into the formation energies of charged states, and of those with a shallow or localised carrier.", "Another form of this crystal is 1 meV per atom lower, so this one may be unstable to a distortion that this supercell can't hold."], "on_the_method": {"known_error": "Twenty donors' levels were 0.15 eV from measured ones on average, but the seven deeper than 0.1 eV were 0.4 off and the worst 1.4; formation energies were 0.5 eV off for Schottky and Frenkel pairs, nearly all in halides, and a like calculation of neutral oxygen vacancies was 0.8 eV off."}}, "run_times": {"this_property": ["Our DFT code, r²SCAN single point, 2 runs (16 atoms): 13 s (24 k-points) and 29 s (96 k-points) on 4 vCPUs (Intel Xeon 6975P-C).", "Our DFT code, r²SCAN single point with band energies, 3 runs (16 atoms): from 15 s (24 k-points, bands at 4 k-points) to 53 s (54 k-points, bands at 4 k-points) on 4 vCPUs (Intel Xeon), summing to 2.0 min.", "Our DFT code, HSE06 single point (16 atoms, 36 k-points): 1.8 min on 16 vCPUs (AMD EPYC).", "Our DFT code, r²SCAN DFPT Γ-point phonons, permittivity and Born charges with their ground state (16 atoms, 36 k-points, further k-points of its own for the field's response): 73 s on 16 vCPUs (AMD EPYC).", "pydefect, finite-size charge corrections, 16 runs: 1 to 4 s each on 4 vCPUs, summing to 37 s.", "Its runs, timed or not, include those on the perfect crystal, and any on an element, but not those behind its hull of competing phases."]}}